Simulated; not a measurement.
{"material": "amorphous SiO₂/largely crystalline HfO₂ with an oxide layer of 75% V and 25% Dy", "family": "dipole layers between amorphous silica and largely crystalline hafnia", "design": {"dopant": "V", "codopant": "Dy", "share": 25}, "added_cations_1e14_per_cm2": {"Dy": 1.81, "V": 5.44}, "method": "Learned potentials made this structure. NEP89 quenched the two films, and PET-MAD relaxed them, and then, with every mass set to 25 u, melted the middle of the stack at 5000 K, held it at 3200 K for 4.5 ps, cooled it to 1400 K in 9 ps and then to 100 K, and relaxed it. r²SCAN in our DFT code at 500 eV (PAW, Γ point, dipole correction) then relaxed it for up to 12 steps, towards 0.12 eV/Å. Atoms tagged 0 stayed where the potentials put them, and those tagged 2 moved as one body. The undoped stacks' and crystalline oxides' values were calculated beforehand in our DFT code, with the same PAW files. A threshold shift is the vacuum step of a blank, which is the same stack with a layer of HfO₂, less this stack's. The learned potential is poor for open 4f shells, so it melted Y in place of Dy, and only the DFT relaxation tells the two apart. There Dy is trivalent, with its 4f electrons held in the core, so their levels are left out of the gap.", "check_against_measurements": "This method missed its check: for six elements, differences between mean shifts were 0.32 V off, where 0.25 was allowed and predicting no change gives 0.44. That supports a large change's direction, and not its size. The other quantities are unchecked. Measured with Dy alone, in other stacks: about −0.25 V from a 1 nm cap, of which an unknown share reached the interface (Van Elshocht et al., Journal of Vacuum Science and Technology B 27, 209, 2009). No measured shift was compared for V.", "limits": "There is no silicon channel, gate metal or fixed charge, and the layer was put at the interface by hand. The potentials have no explicit long-range electrostatics. PET-MAD's energies favour large dipoles more than r²SCAN's do, so it probably exaggerates differences between layers. The slab's free faces can set its gap. The melt's height is fixed by an assumed volume for each oxide, which the added thickness mostly repeats.", "note": "This is one small glass. Its step scatters from glass to glass by 0.6 to 1.2 V, depending on the layer, so only the mean of many is a prediction. A state's shares are as our DFT code divides it among the atoms, and another division would give other shares.", "caution": "Some of these results are doubtful; see the notes after them.", "zero_of_the_shifts": "The blank only adds HfO₂ to HfO₂, which should shift nothing, yet its vacuum step lies 0.26 ± 0.05 V from that of the stack with no layer, for an unknown cause. So the zero of these shifts is unsure by about that much, and those from the blank were mostly more negative than the measured ones. This layer's mean shift is negative from the blank and positive from the stack with no layer, so the calculation doesn't show which way it moves a threshold.", "threshold_shift_of_all_cells_V": {"mean": -0.246, "standard_error": 0.07, "cells": 124, "mean_from_the_stack_with_no_layer": 0.017}, "r2SCAN": {"vacuum_step_hafnia_less_silica_eV": -0.913, "slab_gap_eV": 2.139, "highest_filled_state_shares": {"Si": 0.01, "O": 0.95, "Hf": 0.02, "V": 0.01, "Dy": 0.0}, "lowest_empty_state_shares": {"Si": 0.0, "O": 0.26, "Hf": 0.01, "V": 0.72, "Dy": 0.0}, "threshold_shift_V": -0.87, "largest_force_left_eV_per_angstrom": 0.08, "dopants": {"Dy": {"effective_coordination_number": 4.81, "oxygen_bond_angstrom": 2.187, "share_of_its_oxygens_on_Si": 0.4, "share_of_its_oxygens_on_Hf": 0.3}, "V": {"effective_coordination_number": 3.72, "oxygen_bond_angstrom": 1.72, "share_of_its_oxygens_on_Si": 0.18, "share_of_its_oxygens_on_Hf": 0.68}}, "Si_O_Si_bridges": 42, "oxygens_on_one_Si": 12, "O_O_bonds": 0}, "structure_from_the_learned_potentials": {"cell_angstrom": [10.5, 10.5, 30.0], "elements": "Si Si Si O O Si O Si O O O O O Si O Si O Si O O O Si O O Si O O O O O Si Si Si O Si Si O Si O O O O Si O Si O O O O O Si Si O O O Si Si O O O Si O O Si O O O O O O O O O O Hf O Hf Hf Hf O O Hf O O O O O O Hf Hf O Hf Hf O O Hf Hf O O Hf Hf Hf O O O Hf O Hf O Hf Hf O O O O O Hf O O Hf O O O O O O O O O O Hf O O O O O Hf O O Hf O O O Hf O V O O O V O O V O O Dy O V O V O O Dy O O O O O V O", "tags": "01111111100001010101110111110010001100111110011111000000000100001001011121112222112112211221212212122121211122121112112211112121121122212122222111111111111111111111111111", "positions_angstrom": [[6.223, 4.49, 6.606], [5.554, 4.334, 9.503], [8.082, 2.906, 10.411], [3.35, 1.204, 12.924], [7.809, 1.362, 16.988], [2.569, 3.981, 10.412], [1.308, 4.499, 9.477], [9.062, 7.668, 18.158], [1.134, 6.109, 13.159], [4.187, 0.811, 5.955], [7.568, 8.087, 6.057], [6.368, 3.982, 8.134], [7.666, 4.291, 5.858], [3.52, 8.404, 14.161], [9.73, 7.758, 7.538], [4.634, 0.661, 13.797], [4.166, 2.169, 8.149], [7.295, 0.87, 12.254], [9.373, 4.705, 7.792], [5.917, 1.22, 12.962], [4.58, 9.554, 13.664], [2.28, 6.554, 12.143], [4.89, 8.663, 6.41], [1.61, 7.595, 11.034], [6.946, 6.797, 12.098], [5.173, 5.886, 9.436], [5.923, 7.582, 11.14], [7.114, 10.446, 10.921], [3.679, 10.112, 8.249], [10.27, 10.38, 7.266], [7.5, 0.197, 9.348], [9.988, 9.17, 8.279], [6.169, 7.696, 6.866], [6.127, 0.39, 8.43], [5.257, 7.462, 9.658], [3.002, 1.087, 11.344], [9.416, 6.224, 5.508], [9.2, 7.764, 6.003], [9.461, 3.683, 10.116], [2.198, 2.458, 10.947], [3.462, 7.339, 12.915], [2.812, 5.185, 11.466], [2.184, 8.772, 10.054], [8.571, 9.499, 8.956], [10.389, 3.931, 8.805], [3.735, 8.119, 9.698], [8.118, 1.703, 9.301], [6.718, 3.803, 10.52], [7.26, 9.219, 15.667], [9.69, 8.47, 14.278], [9.216, 4.729, 6.162], [3.746, 9.859, 6.628], [6.428, 7.874, 8.489], [5.076, 3.48, 6.0], [2.205, 9.547, 6.088], [0.645, 10.102, 5.932], [0.906, 2.618, 6.263], [0.977, 9.071, 8.9], [0.717, 1.18, 5.46], [4.097, 3.761, 9.884], [3.995, 2.358, 6.529], [5.842, 6.102, 6.567], [2.51, 2.918, 6.137], [4.596, 0.791, 8.912], [4.405, 0.982, 10.482], [0.59, 2.769, 7.883], [10.373, 3.712, 5.586], [2.276, 10.187, 10.893], [10.183, 8.895, 5.237], [6.502, 5.462, 12.998], [9.977, 0.023, 16.09], [2.062, 9.051, 14.486], [9.652, 4.684, 22.941], [4.18, 7.741, 15.461], [5.8, 2.067, 16.803], [5.508, 8.944, 20.113], [0.903, 0.549, 23.234], [6.152, 8.458, 24.331], [2.648, 3.211, 24.333], [6.152, 9.932, 22.941], [4.46, 3.384, 17.133], [9.622, 2.127, 20.646], [6.152, 1.959, 22.748], [0.698, 0.731, 21.103], [1.8, 7.038, 16.213], [4.4, 1.914, 24.706], [0.902, 1.92, 24.706], [4.458, 0.825, 21.069], [6.253, 1.977, 20.489], [9.652, 3.213, 24.333], [2.653, 9.934, 22.947], [0.837, 4.822, 19.388], [6.149, 3.21, 24.332], [0.968, 5.929, 21.096], [0.902, 7.168, 24.706], [9.655, 8.462, 24.335], [4.214, 10.179, 19.286], [2.652, 1.962, 22.748], [2.68, 9.142, 20.162], [4.402, 0.548, 23.232], [4.4, 5.796, 23.226], [7.897, 4.698, 19.469], [6.155, 7.208, 22.744], [4.334, 6.416, 21.03], [7.898, 1.915, 24.704], [0.916, 9.979, 19.471], [8.148, 8.506, 21.042], [2.736, 2.365, 20.599], [7.903, 7.165, 24.7], [0.901, 5.801, 23.23], [6.251, 7.276, 20.622], [0.898, 4.362, 24.759], [7.824, 3.336, 20.922], [4.069, 8.707, 17.818], [8.198, 0.074, 13.352], [4.4, 4.356, 24.754], [0.678, 8.763, 15.904], [2.637, 4.011, 19.17], [9.658, 1.964, 22.749], [2.653, 8.46, 24.333], [0.446, 4.982, 17.19], [6.127, 5.771, 19.256], [4.595, 3.306, 20.534], [7.932, 0.859, 21.016], [7.9, 4.357, 24.755], [8.012, 6.044, 21.114], [9.654, 9.934, 22.946], [8.924, 5.042, 14.685], [0.921, 3.269, 20.832], [6.151, 4.681, 22.941], [2.507, 7.289, 20.725], [9.657, 3.678, 19.211], [4.403, 7.163, 24.7], [2.651, 7.211, 22.746], [9.662, 7.214, 22.747], [1.48, 9.318, 17.605], [7.901, 5.796, 23.228], [0.531, 8.436, 20.993], [2.649, 4.684, 22.944], [7.902, 0.546, 23.233], [4.404, 9.604, 24.758], [7.9, 9.606, 24.758], [0.904, 9.61, 24.763], [4.631, 4.427, 18.764], [4.831, 1.11, 15.335], [9.623, 4.465, 16.361], [6.537, 6.007, 15.668], [8.306, 4.729, 17.304], [9.965, 2.755, 16.226], [9.456, 1.27, 17.067], [10.038, 1.071, 18.726], [7.28, 7.878, 13.334], [8.082, 9.1, 14.248], [9.668, 7.544, 16.699], [8.38, 6.462, 11.498], [5.877, 7.783, 16.817], [4.171, 6.11, 17.492], [9.487, 7.606, 20.831], [6.51, 3.289, 18.749], [2.968, 7.316, 17.379], [9.538, 6.418, 19.222], [7.468, 7.719, 18.313], [9.676, 6.533, 13.186], [5.567, 0.978, 18.554], [2.537, 0.997, 19.168], [2.056, 6.682, 18.832], [9.695, 8.858, 19.058], [6.628, 3.391, 15.173], [7.053, 4.892, 14.61], [8.142, 2.194, 11.875]]}, "structure_after_r2SCAN": {"cell_angstrom": [10.5, 10.5, 30.0], "elements": "Si Si Si O O Si O Si O O O O O Si O Si O Si O O O Si O O Si O O O O O Si Si Si O Si Si O Si O O O O Si O Si O O O O O Si Si O O O Si Si O O O Si O O Si O O O O O O O O O O Hf O Hf Hf Hf O O Hf O O O O O O Hf Hf O Hf Hf O O Hf Hf O O Hf Hf Hf O O O Hf O Hf O Hf Hf O O O O O Hf O O Hf O O O O O O O O O O Hf O O O O O Hf O O Hf O O O Hf O V O O O V O O V O O Dy O V O V O O Dy O O O O O V O", "tags": "01111111100001010101110111110010001100111110011111000000000100001001011121112222112112211221212212122121211122121112112211112121121122212122222111111111111111111111111111", "positions_angstrom": [[6.223, 4.49, 6.606], [5.559, 4.32, 9.51], [8.086, 2.873, 10.414], [3.248, 1.231, 12.883], [7.595, 1.365, 16.933], [2.547, 3.982, 10.393], [1.294, 4.526, 9.461], [8.885, 7.728, 18.08], [1.005, 6.094, 13.089], [4.187, 0.811, 5.955], [7.568, 8.087, 6.057], [6.368, 3.982, 8.134], [7.666, 4.291, 5.858], [3.389, 8.453, 14.109], [9.73, 7.758, 7.538], [4.535, 0.682, 13.735], [4.166, 2.169, 8.149], [7.216, 0.882, 12.251], [9.373, 4.705, 7.792], [5.812, 1.26, 12.896], [4.474, 9.574, 13.592], [2.192, 6.527, 12.12], [4.89, 8.663, 6.41], [1.575, 7.554, 10.975], [6.822, 6.815, 12.062], [5.247, 5.886, 9.495], [5.829, 7.685, 11.143], [7.09, 10.448, 10.917], [3.679, 10.112, 8.249], [10.27, 10.38, 7.266], [7.497, 0.19, 9.351], [9.988, 9.17, 8.279], [6.169, 7.696, 6.866], [6.127, 0.39, 8.43], [5.238, 7.472, 9.644], [2.956, 1.079, 11.301], [9.416, 6.224, 5.508], [9.2, 7.764, 6.003], [9.46, 3.663, 10.114], [2.163, 2.444, 10.864], [3.337, 7.348, 12.902], [2.766, 5.151, 11.487], [2.173, 8.742, 10.033], [8.571, 9.499, 8.956], [10.389, 3.931, 8.805], [3.7, 8.082, 9.63], [8.139, 1.681, 9.298], [6.697, 3.728, 10.516], [7.106, 9.137, 15.676], [9.574, 8.459, 14.199], [9.216, 4.729, 6.162], [3.746, 9.859, 6.628], [6.428, 7.874, 8.489], [5.076, 3.48, 6.0], [2.205, 9.547, 6.088], [0.645, 10.102, 5.932], [0.906, 2.618, 6.263], [0.977, 9.071, 8.9], [0.717, 1.18, 5.46], [4.072, 3.796, 9.855], [3.995, 2.358, 6.529], [5.842, 6.102, 6.567], [2.51, 2.918, 6.137], [4.596, 0.791, 8.912], [4.38, 0.98, 10.475], [0.59, 2.769, 7.883], [10.373, 3.712, 5.586], [2.266, 10.155, 10.875], [10.183, 8.895, 5.237], [6.334, 5.478, 12.931], [9.755, 0.038, 15.996], [1.939, 9.125, 14.421], [9.408, 4.744, 22.848], [4.011, 7.798, 15.427], [5.602, 2.134, 16.742], [5.297, 8.979, 19.971], [0.659, 0.609, 23.14], [5.908, 8.517, 24.237], [2.404, 3.271, 24.24], [5.908, 9.991, 22.848], [4.236, 3.434, 17.038], [9.382, 2.189, 20.55], [5.907, 2.019, 22.655], [0.468, 0.789, 21.007], [1.602, 7.082, 16.098], [4.156, 1.974, 24.613], [0.657, 1.979, 24.613], [4.217, 0.865, 20.974], [6.017, 2.033, 20.396], [9.407, 3.273, 24.24], [2.409, 9.994, 22.854], [0.604, 4.871, 19.303], [5.904, 3.269, 24.239], [0.731, 5.986, 21.007], [0.657, 7.227, 24.613], [9.41, 8.522, 24.242], [3.982, 10.234, 19.198], [2.408, 2.021, 22.654], [2.46, 9.192, 20.091], [4.157, 0.607, 23.139], [4.155, 5.856, 23.133], [7.662, 4.757, 19.365], [5.91, 7.267, 22.651], [4.096, 6.461, 20.934], [7.653, 1.974, 24.611], [0.698, 10.024, 19.4], [7.924, 8.565, 20.969], [2.49, 2.411, 20.504], [7.658, 7.224, 24.606], [0.656, 5.86, 23.137], [6.02, 7.325, 20.532], [0.653, 4.421, 24.666], [7.584, 3.404, 20.825], [3.836, 8.756, 17.736], [8.023, 0.071, 13.411], [4.156, 4.415, 24.661], [0.515, 8.828, 15.812], [2.399, 4.053, 19.083], [9.413, 2.023, 22.656], [2.408, 8.52, 24.24], [0.228, 5.039, 17.106], [5.884, 5.832, 19.15], [4.357, 3.35, 20.441], [7.694, 0.924, 20.916], [7.656, 4.417, 24.662], [7.785, 6.112, 21.004], [9.41, 9.994, 22.853], [8.715, 5.108, 14.629], [0.678, 3.325, 20.742], [5.906, 4.741, 22.848], [2.274, 7.337, 20.641], [9.418, 3.73, 19.118], [4.159, 7.222, 24.606], [2.406, 7.271, 22.653], [9.418, 7.273, 22.654], [1.289, 9.313, 17.537], [7.656, 5.856, 23.135], [0.318, 8.48, 20.923], [2.404, 4.743, 22.851], [7.657, 0.606, 23.14], [4.159, 9.664, 24.664], [7.656, 9.666, 24.665], [0.66, 9.669, 24.67], [4.383, 4.472, 18.673], [4.7, 1.121, 15.276], [9.41, 4.499, 16.29], [6.284, 6.014, 15.612], [8.084, 4.792, 17.211], [9.738, 2.784, 16.147], [9.243, 1.296, 16.971], [9.834, 1.122, 18.62], [7.185, 7.865, 13.317], [7.949, 9.079, 14.269], [9.504, 7.615, 16.63], [8.235, 6.452, 11.43], [5.655, 7.751, 16.843], [3.927, 6.158, 17.437], [9.26, 7.663, 20.754], [6.282, 3.349, 18.652], [2.732, 7.377, 17.292], [9.357, 6.477, 19.142], [7.298, 7.729, 18.266], [9.54, 6.533, 13.122], [5.331, 1.036, 18.475], [2.303, 1.045, 19.069], [1.821, 6.735, 18.741], [9.47, 8.927, 18.995], [6.458, 3.409, 15.12], [6.848, 4.921, 14.559], [8.13, 2.168, 11.883]]}, "notes_on_the_results": {"known_limit": "Where our DFT code holds a lanthanide's 4f shell in the core, it uses pslibrary's PAW files with an added f projector. That projector was set by agreement with VASP, so a repeat in VASP isn't wholly independent. "}, "run_times": ["melt and quench of 2 cells with the learned potential PET-MAD, 64 runs (170 atoms): 2,067 to 5,485 s each on 4 vCPUs (AMD EPYC, Intel Xeon).", "r²SCAN relaxation in our DFT code, 127 runs (170 atoms): 118 to 1,572 s each on 16 vCPUs (AMD EPYC, Intel Xeon).", "HSE06 single point in our DFT code, 4 runs (170 atoms): 917 to 1,765 s each on 16 vCPUs (AMD EPYC, Intel Xeon)."]}